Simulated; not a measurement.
{"material": "amorphous Al₀.₇Ge₀.₃O₁.₆₅ on GaN", "family": "amorphous insulators on GaN and silicon carbide", "design": {"channel": "GaN", "host": "Al", "guest": "Ge", "share": 0.3, "nitrogen": 0}, "what": "one periodic stack of amorphous Al₀.₇Ge₀.₃O₁.₆₅ and GaN(0001), with two interfaces", "formula": "Al32Ga120Ge14H18N120O85", "method": "Quenched from the melt with the learned potential PET-MAD, and partly relaxed in r²SCAN with the channel's inner planes held. The barriers use this stack's line-up, HSE06 edges for the channel, and dielectric-dependent PBE0 edges for the vibrating glass. The channel is two mirrored halves, whose backs are capped with hydrogen and face each other across a gap.", "check_against_measurements": {"summary": "Barriers for holes were compared with 18 photoemission values from three groups, mostly of simple oxides on GaN. A change of insulator within one group's values was 0.63 eV off, against 1.03 eV for predicting no change, but among the metal oxides alone it was hardly better than predicting no change. Barriers for electrons failed the same check (1.6 eV off, no better than no change), and oxynitrides, the interface's own dipole and the other properties are unchecked.", "properties": {"barrier for holes": {"bar": "missed, with an error in a change of 0.63 eV, where 0.5 was allowed and predicting no change gives 1.03", "least_change_taken_as_resolved": "0.65 eV"}}, "failed": {"barrier for electrons": "an error in a change of 1.63 eV, against a bar of 0.50 and 1.60 for predicting no change"}}, "known_limit": "Against 12 measured cases on GaN and SiC, ten of this method's conduction edges were within about 0.8 eV, as often high as low. MgO's was about 3 eV too low, and that of an oxide of Al and Ti 1.5 eV too high. So a change in the barrier for electrons between insulators was no better than predicting none.", "caveats": ["By our own rule, a cell is partly crystallised if its cations' strongest Bragg peak is over half a perfect crystal's. Glassy ones have 0.15 to 0.4 of it, and some lie between.", "The hybrid's gaps of these glasses can miss those of real films by about 2 eV either way. Silica's is 9.9 eV against a measured 8.9 (Afanas'ev and Stesmans, 2000), and MgO's barriers on GaN are 2.3 eV for holes and 0.1 for electrons, against a measured 1.2 and 2.8 (Supardan and colleagues, 2019)."], "against_photoemission": "This very pair wasn't compared. In the check's Al₂O₃ on GaN, the insulator's conduction edge over the channel's valence edge is 0.13 eV above the median of 3 series of measurements (whose values span 0.8 eV), and the barrier for holes is within 0.1 eV of the median of 2 series of measurements (whose values span 0.8 eV). This design may miss by another amount.", "quench_ps": 13.8, "partly_crystallised": false, "strongest_bragg_peak_of_the_cations": 0.234, "barriers_ev": {"electrons": 1.938, "holes": 1.563}, "r2scan_gap_at_one_k_point_ev": 1.842, "largest_force_left_ev_angstrom": 0.063, "structure_from_learned_potential": {"lattice_angstrom": [[9.567, 5.524, 0.0], [-9.567, 5.524, 0.0], [0.0, 0.0, 45.55]], "sites_fractional": [["Ga", 0.0024, 0.5036, 0.6118], ["Ga", 0.1698, 0.8353, 0.6145], ["Ga", 0.0045, 0.9973, 0.6166], ["Ga", 0.1644, 0.3324, 0.6145], ["Ga", 0.3353, 0.6728, 0.6147], ["Ga", 0.348, 0.176, 0.6177], ["Ga", 0.5058, 0.4973, 0.6169], ["Ga", 0.6647, 0.8294, 0.6156], ["Ga", 0.5095, 0.0081, 0.6184], ["Ga", 0.6552, 0.3271, 0.6145], ["Ga", 0.8377, 0.6711, 0.6159], ["Ga", 0.8332, 0.1735, 0.6185], ["N", 0.1704, 0.6707, 0.5997], ["N", 0.339, 0.0034, 0.6037], ["N", 0.1694, 0.1666, 0.6026], ["N", 0.3361, 0.5019, 0.6047], ["N", 0.5031, 0.8361, 0.6013], ["N", 0.4984, 0.3382, 0.5988], ["N", 0.6694, 0.6666, 0.6017], ["N", 0.8354, 0.0031, 0.6059], ["N", 0.6726, 0.169, 0.6014], ["N", 0.8288, 0.4984, 0.6034], ["N", 0.0021, 0.8337, 0.6009], ["N", 0.9982, 0.3319, 0.6012], ["Ga", 0.168, 0.668, 0.5577], ["Ga", 0.3351, 0.0013, 0.5599], ["Ga", 0.1677, 0.1662, 0.5596], ["Ga", 0.3345, 0.5004, 0.5597], ["Ga", 0.5006, 0.8343, 0.559], ["Ga", 0.499, 0.3337, 0.5577], ["Ga", 0.6666, 0.6661, 0.559], ["Ga", 0.8338, 0.0009, 0.5602], ["Ga", 0.6674, 0.1662, 0.559], ["Ga", 0.8315, 0.4996, 0.5591], ["Ga", 0.0002, 0.8334, 0.5585], ["Ga", 0.999, 0.3319, 0.5585], ["N", 0.0, 0.5, 0.5449], ["N", 0.1667, 0.8333, 0.5449], ["N", 0.0, 0.0, 0.5449], ["N", 0.1667, 0.3333, 0.5449], ["N", 0.3333, 0.6667, 0.5449], ["N", 0.3333, 0.1667, 0.5449], ["N", 0.5, 0.5, 0.5449], ["N", 0.6667, 0.8333, 0.5449], ["N", 0.5, 0.0, 0.5449], ["N", 0.6667, 0.3333, 0.5449], ["N", 0.8333, 0.6667, 0.5449], ["N", 0.8333, 0.1667, 0.5449], ["Ga", 0.0, 0.5, 0.5019], ["Ga", 0.1667, 0.8333, 0.5019], ["Ga", 0.0, 0.0, 0.5019], ["Ga", 0.1667, 0.3333, 0.5019], ["Ga", 0.3333, 0.6667, 0.5019], ["Ga", 0.3333, 0.1667, 0.5019], ["Ga", 0.5, 0.5, 0.5019], ["Ga", 0.6667, 0.8333, 0.5019], ["Ga", 0.5, 0.0, 0.5019], ["Ga", 0.6667, 0.3333, 0.5019], ["Ga", 0.8333, 0.6667, 0.5019], ["Ga", 0.8333, 0.1667, 0.5019], ["N", 0.1667, 0.6667, 0.4879], ["N", 0.3333, 1.0, 0.4879], ["N", 0.1667, 0.1667, 0.4879], ["N", 0.3333, 0.5, 0.4879], ["N", 0.5, 0.8333, 0.4879], ["N", 0.5, 0.3333, 0.4879], ["N", 0.6667, 0.6667, 0.4879], ["N", 0.8333, 1.0, 0.4879], ["N", 0.6667, 0.1667, 0.4879], ["N", 0.8333, 0.5, 0.4879], ["N", 0.0, 0.8333, 0.4879], ["N", 1.0, 0.3333, 0.4879], ["Ga", 0.1667, 0.6667, 0.4449], ["Ga", 0.3333, 1.0, 0.4449], ["Ga", 0.1667, 0.1667, 0.4449], ["Ga", 0.3333, 0.5, 0.4449], ["Ga", 0.5, 0.8333, 0.4449], ["Ga", 0.5, 0.3333, 0.4449], ["Ga", 0.6667, 0.6667, 0.4449], ["Ga", 0.8333, 1.0, 0.4449], ["Ga", 0.6667, 0.1667, 0.4449], ["Ga", 0.8333, 0.5, 0.4449], ["Ga", 0.0, 0.8333, 0.4449], ["Ga", 1.0, 0.3333, 0.4449], ["N", 0.0, 0.5, 0.4309], ["N", 0.1667, 0.8333, 0.4309], ["N", 0.0, 0.0, 0.4309], ["N", 0.1667, 0.3333, 0.4309], ["N", 0.3333, 0.6667, 0.4309], ["N", 0.3333, 0.1667, 0.4309], ["N", 0.5, 0.5, 0.4309], ["N", 0.6667, 0.8333, 0.4309], ["N", 0.5, 0.0, 0.4309], ["N", 0.6667, 0.3333, 0.4309], ["N", 0.8333, 0.6667, 0.4309], ["N", 0.8333, 0.1667, 0.4309], ["Ga", 0.0, 0.5, 0.3879], ["Ga", 0.1667, 0.8333, 0.3879], ["Ga", 0.0, 0.0, 0.3879], ["Ga", 0.1667, 0.3333, 0.3879], ["Ga", 0.3333, 0.6667, 0.3879], ["Ga", 0.3333, 0.1667, 0.3879], ["Ga", 0.5, 0.5, 0.3879], ["Ga", 0.6667, 0.8333, 0.3879], ["Ga", 0.5, 0.0, 0.3879], ["Ga", 0.6667, 0.3333, 0.3879], ["Ga", 0.8333, 0.6667, 0.3879], ["Ga", 0.8333, 0.1667, 0.3879], ["N", 0.1667, 0.6667, 0.3738], ["N", 0.3333, 1.0, 0.3738], ["N", 0.1667, 0.1667, 0.3738], ["N", 0.3333, 0.5, 0.3738], ["N", 0.5, 0.8333, 0.3738], ["N", 0.5, 0.3333, 0.3738], ["N", 0.6667, 0.6667, 0.3738], ["N", 0.8333, 1.0, 0.3738], ["N", 0.6667, 0.1667, 0.3738], ["N", 0.8333, 0.5, 0.3738], ["N", 0.0, 0.8333, 0.3738], ["N", 1.0, 0.3333, 0.3738], ["H", 0.3333, 1.0, 0.3515], ["H", 0.1667, 0.1667, 0.3515], ["H", 0.3333, 0.5, 0.3515], ["H", 0.5, 0.8333, 0.3515], ["H", 0.6667, 0.6667, 0.3515], ["H", 0.6667, 0.1667, 0.3515], ["H", 0.8333, 0.5, 0.3515], ["H", 0.0, 0.8333, 0.3515], ["H", 1.0, 0.3333, 0.3515], ["Ga", 0.9966, 0.4951, 0.9993], ["Ga", 0.1643, 0.8278, 0.9981], ["Ga", 0.0033, 0.0019, 0.9989], ["Ga", 0.1642, 0.3307, 0.001], ["Ga", 0.3334, 0.6721, 0.0029], ["Ga", 0.333, 0.1623, 0.9983], ["Ga", 0.4971, 0.4981, 0.9993], ["Ga", 0.664, 0.8292, 0.0011], ["Ga", 0.5032, 0.0022, 0.9991], ["Ga", 0.6635, 0.3319, 0.9994], ["Ga", 0.8323, 0.6685, 0.0009], ["Ga", 0.8339, 0.1642, 0.9979], ["N", 0.1604, 0.6619, 0.0144], ["N", 0.3315, 0.9928, 0.0131], ["N", 0.1679, 0.1643, 0.0143], ["N", 0.3326, 0.5018, 0.0134], ["N", 0.5026, 0.8355, 0.0155], ["N", 0.4978, 0.3329, 0.0135], ["N", 0.6633, 0.6623, 0.0144], ["N", 0.8332, 0.9968, 0.0127], ["N", 0.6696, 0.1684, 0.0136], ["N", 0.8329, 0.5012, 0.0131], ["N", 0.0008, 0.8346, 0.0135], ["N", 0.9982, 0.3315, 0.0144], ["Ga", 0.165, 0.6662, 0.057], ["Ga", 0.3331, 0.9986, 0.0561], ["Ga", 0.1672, 0.1658, 0.0568], ["Ga", 0.3335, 0.5, 0.0569], ["Ga", 0.5008, 0.8345, 0.0576], ["Ga", 0.4997, 0.333, 0.0565], ["Ga", 0.666, 0.6658, 0.0572], ["Ga", 0.8339, 0.0002, 0.0563], ["Ga", 0.6674, 0.1668, 0.0563], ["Ga", 0.8335, 0.5, 0.0565], ["Ga", 0.0009, 0.8341, 0.0565], ["Ga", 0.9995, 0.3332, 0.0568], ["N", 0.0, 0.5, 0.0711], ["N", 0.1667, 0.8333, 0.0711], ["N", 0.0, 0.0, 0.0711], ["N", 0.1667, 0.3333, 0.0711], ["N", 0.3333, 0.6667, 0.0711], ["N", 0.3333, 0.1667, 0.0711], ["N", 0.5, 0.5, 0.0711], ["N", 0.6667, 0.8333, 0.0711], ["N", 0.5, 0.0, 0.0711], ["N", 0.6667, 0.3333, 0.0711], ["N", 0.8333, 0.6667, 0.0711], ["N", 0.8333, 0.1667, 0.0711], ["Ga", 0.0, 0.5, 0.114], ["Ga", 0.1667, 0.8333, 0.114], ["Ga", 0.0, 0.0, 0.114], ["Ga", 0.1667, 0.3333, 0.114], ["Ga", 0.3333, 0.6667, 0.114], ["Ga", 0.3333, 0.1667, 0.114], ["Ga", 0.5, 0.5, 0.114], ["Ga", 0.6667, 0.8333, 0.114], ["Ga", 0.5, 0.0, 0.114], ["Ga", 0.6667, 0.3333, 0.114], ["Ga", 0.8333, 0.6667, 0.114], ["Ga", 0.8333, 0.1667, 0.114], ["N", 0.1667, 0.6667, 0.1281], ["N", 0.3333, 1.0, 0.1281], ["N", 0.1667, 0.1667, 0.1281], ["N", 0.3333, 0.5, 0.1281], ["N", 0.5, 0.8333, 0.1281], ["N", 0.5, 0.3333, 0.1281], ["N", 0.6667, 0.6667, 0.1281], ["N", 0.8333, 1.0, 0.1281], ["N", 0.6667, 0.1667, 0.1281], ["N", 0.8333, 0.5, 0.1281], ["N", 0.0, 0.8333, 0.1281], ["N", 1.0, 0.3333, 0.1281], ["Ga", 0.1667, 0.6667, 0.1711], ["Ga", 0.3333, 1.0, 0.1711], ["Ga", 0.1667, 0.1667, 0.1711], ["Ga", 0.3333, 0.5, 0.1711], ["Ga", 0.5, 0.8333, 0.1711], ["Ga", 0.5, 0.3333, 0.1711], ["Ga", 0.6667, 0.6667, 0.1711], ["Ga", 0.8333, 1.0, 0.1711], ["Ga", 0.6667, 0.1667, 0.1711], ["Ga", 0.8333, 0.5, 0.1711], ["Ga", 0.0, 0.8333, 0.1711], ["Ga", 1.0, 0.3333, 0.1711], ["N", 0.0, 0.5, 0.1851], ["N", 0.1667, 0.8333, 0.1851], ["N", 0.0, 0.0, 0.1851], ["N", 0.1667, 0.3333, 0.1851], ["N", 0.3333, 0.6667, 0.1851], ["N", 0.3333, 0.1667, 0.1851], ["N", 0.5, 0.5, 0.1851], ["N", 0.6667, 0.8333, 0.1851], ["N", 0.5, 0.0, 0.1851], ["N", 0.6667, 0.3333, 0.1851], ["N", 0.8333, 0.6667, 0.1851], ["N", 0.8333, 0.1667, 0.1851], ["Ga", 0.0, 0.5, 0.2281], ["Ga", 0.1667, 0.8333, 0.2281], ["Ga", 0.0, 0.0, 0.2281], ["Ga", 0.1667, 0.3333, 0.2281], ["Ga", 0.3333, 0.6667, 0.2281], ["Ga", 0.3333, 0.1667, 0.2281], ["Ga", 0.5, 0.5, 0.2281], ["Ga", 0.6667, 0.8333, 0.2281], ["Ga", 0.5, 0.0, 0.2281], ["Ga", 0.6667, 0.3333, 0.2281], ["Ga", 0.8333, 0.6667, 0.2281], ["Ga", 0.8333, 0.1667, 0.2281], ["N", 0.1667, 0.6667, 0.2421], ["N", 0.3333, 1.0, 0.2421], ["N", 0.1667, 0.1667, 0.2421], ["N", 0.3333, 0.5, 0.2421], ["N", 0.5, 0.8333, 0.2421], ["N", 0.5, 0.3333, 0.2421], ["N", 0.6667, 0.6667, 0.2421], ["N", 0.8333, 1.0, 0.2421], ["N", 0.6667, 0.1667, 0.2421], ["N", 0.8333, 0.5, 0.2421], ["N", 0.0, 0.8333, 0.2421], ["N", 1.0, 0.3333, 0.2421], ["H", 0.3333, 1.0, 0.2645], ["H", 0.1667, 0.1667, 0.2645], ["H", 0.3333, 0.5, 0.2645], ["H", 0.5, 0.8333, 0.2645], ["H", 0.6667, 0.6667, 0.2645], ["H", 0.6667, 0.1667, 0.2645], ["H", 0.8333, 0.5, 0.2645], ["H", 0.0, 0.8333, 0.2645], ["H", 1.0, 0.3333, 0.2645], ["O", 0.5719, 0.537, 0.8579], ["O", 0.889, 0.583, 0.7479], ["O", 0.8233, 0.7148, 0.9606], ["O", 0.1379, 0.1777, 0.7074], ["O", 0.6603, 0.332, 0.693], ["O", 0.6184, 0.7579, 0.6556], ["Al", 0.4435, 0.5718, 0.8382], ["O", 0.4433, 0.3677, 0.7119], ["O", 0.8946, 0.1707, 0.7935], ["O", 0.793, 0.3228, 0.9104], ["Al", 0.0384, 0.003, 0.8057], ["O", 0.2152, 0.7206, 0.8073], ["O", 0.1088, 0.2947, 0.6557], ["O", 0.3211, 0.2365, 0.656], ["O", 0.0878, 0.3946, 0.7916], ["O", 0.011, 0.489, 0.9575], ["O", 0.149, 0.8105, 0.6544], ["Ge", 0.4999, 0.8403, 0.9457], ["O", 0.0244, 0.0022, 0.9569], ["Al", 0.2955, 0.7625, 0.7409], ["O", 0.0707, 0.0185, 0.8461], ["O", 0.7608, 0.0518, 0.8763], ["O", 0.8505, 0.2456, 0.6616], ["O", 0.3445, 0.7183, 0.6554], ["Al", 0.4287, 0.3836, 0.8766], ["O", 0.3187, 0.9274, 0.753], ["O", 0.8516, 0.9155, 0.8074], ["Al", 0.3139, 0.4184, 0.9347], ["O", 0.7919, 0.648, 0.7976], ["Al", 0.8721, 0.4607, 0.8434], ["O", 0.6924, 0.6204, 0.7091], ["Al", 0.3466, 0.16, 0.924], ["O", 0.3499, 0.6459, 0.8585], ["O", 0.9794, 0.0519, 0.9001], ["Al", 0.282, 0.2732, 0.7317], ["Ge", 0.5884, 0.4999, 0.7351], ["O", 0.5792, 0.9891, 0.6545], ["O", 0.6351, 0.999, 0.8195], ["O", 0.5336, 0.1033, 0.865], ["O", 0.6927, 0.3404, 0.9602], ["Al", 0.6925, 0.9412, 0.7261], ["O", 0.3308, 0.7365, 0.9646], ["Ge", 0.6582, 0.6529, 0.9392], ["O", 0.6334, 0.4007, 0.7586], ["O", 0.497, 0.5093, 0.9571], ["O", 0.4117, 0.5001, 0.9019], ["Al", 0.6776, 0.6425, 0.6725], ["O", 0.1383, 0.597, 0.7478], ["Al", 0.7566, 0.7401, 0.8227], ["Al", 0.2933, 0.0396, 0.7793], ["Al", 0.0809, 0.2379, 0.7776], ["O", 0.1201, 0.912, 0.7931], ["O", 0.6195, 0.7868, 0.9606], ["Al", 0.169, 0.6364, 0.9422], ["O", 0.8856, 0.1817, 0.9592], ["O", 0.3093, 0.0157, 0.9021], ["Ge", 0.787, 0.5102, 0.7797], ["O", 0.3633, 0.147, 0.9606], ["Al", 0.9688, 0.9178, 0.8767], ["O", 0.563, 0.4786, 0.6555], ["Al", 0.1835, 0.8413, 0.895], ["Al", 0.2228, 0.6019, 0.8303], ["Al", 0.2334, 0.5211, 0.7707], ["Al", 0.0158, 0.8156, 0.676], ["Ge", 0.6735, 0.1033, 0.8515], ["O", 0.8167, 0.5406, 0.8659], ["O", 0.7104, 0.7447, 0.9067], ["Al", 0.1953, 0.2173, 0.8433], ["O", 0.1778, 0.3114, 0.9618], ["Ge", 0.67, 0.3635, 0.9232], ["O", 0.6945, 0.0997, 0.7182], ["Al", 0.3625, 0.0614, 0.8613], ["Ge", 0.5134, 0.827, 0.6716], ["Ge", 0.4871, 0.2793, 0.6773], ["Ge", 0.279, 0.9831, 0.7182], ["Al", 0.346, 0.6313, 0.8977], ["O", 0.7115, 0.5375, 0.9177], ["O", 0.1093, 0.7797, 0.9583], ["O", 0.3924, 0.1022, 0.6932], ["O", 0.2937, 0.132, 0.7475], ["Ge", 0.992, 0.5501, 0.7252], ["O", 0.8154, 0.273, 0.8445], ["O", 0.3413, 0.5701, 0.8045], ["O", 0.0221, 0.836, 0.9047], ["O", 0.2404, 0.2376, 0.9183], ["Ge", 0.7576, 0.9982, 0.7958], ["O", 0.1656, 0.1873, 0.8045], ["Al", 0.1794, 0.6833, 0.6757], ["O", 0.0144, 0.6562, 0.6948], ["O", 0.3615, 0.0386, 0.8139], ["Ge", 0.7453, 0.2358, 0.6948], ["O", 0.5881, 0.7122, 0.8162], ["O", 0.0332, 0.2348, 0.8496], ["O", 0.1921, 0.698, 0.9058], ["O", 0.4773, 0.7983, 0.9097], ["O", 0.5308, 0.5747, 0.7599], ["O", 0.1717, 0.5284, 0.6949], ["O", 0.3379, 0.2057, 0.8607], ["O", 0.042, 0.9934, 0.6571], ["Ge", 0.9369, 0.1697, 0.8826], ["O", 0.3136, 0.3985, 0.848], ["Al", 0.1497, 0.1667, 0.6697], ["O", 0.5336, 0.2159, 0.6444], ["Al", 0.7297, 0.6237, 0.8808], ["O", 0.2172, 0.8781, 0.8571], ["O", 0.554, 0.0026, 0.9604], ["O", 0.2473, 0.5346, 0.9294], ["O", 0.0114, 0.2843, 0.9124], ["O", 0.841, 0.9467, 0.7124], ["Al", 0.5124, 0.6962, 0.7806], ["Al", 0.9924, 0.8335, 0.9437], ["Al", 0.9706, 0.3189, 0.8218], ["O", 0.019, 0.0677, 0.7618], ["O", 0.0477, 0.4881, 0.8416], ["O", 0.5361, 0.8176, 0.7084], ["O", 0.0499, 0.5241, 0.6504], ["O", 0.6575, 0.8937, 0.7655], ["O", 0.8482, 0.7134, 0.6567], ["O", 0.8399, 0.4294, 0.8044], ["Al", 0.0641, 0.1659, 0.9361], ["O", 0.2813, 0.8197, 0.7049], ["O", 0.5028, 0.2956, 0.9065], ["Ge", 0.0362, 0.3919, 0.6747], ["O", 0.092, 0.9196, 0.7107], ["Al", 0.0067, 0.015, 0.7257], ["O", 0.8292, 0.7807, 0.8577], ["Al", 0.9079, 0.3244, 0.9376], ["Al", 0.2143, 0.8642, 0.8192], ["O", 0.3812, 0.6913, 0.7579], ["O", 0.9188, 0.3725, 0.7089], ["O", 0.2227, 0.3634, 0.7531]]}, "structure_after_r2scan": {"lattice_angstrom": [[9.567, 5.524, 0.0], [-9.567, 5.524, 0.0], [0.0, 0.0, 45.55]], "sites_fractional": [["Ga", 0.0021, 0.504, 0.6123], ["Ga", 0.1696, 0.8354, 0.6152], ["Ga", 0.0042, 0.9975, 0.6168], ["Ga", 0.1643, 0.3331, 0.6149], ["Ga", 0.335, 0.6735, 0.6152], ["Ga", 0.347, 0.1763, 0.6181], ["Ga", 0.5059, 0.498, 0.6173], ["Ga", 0.6645, 0.8297, 0.6157], ["Ga", 0.5096, 0.009, 0.6187], ["Ga", 0.6549, 0.3273, 0.6151], ["Ga", 0.8371, 0.6716, 0.6163], ["Ga", 0.833, 0.174, 0.6188], ["N", 0.1703, 0.6711, 0.6], ["N", 0.3388, 0.004, 0.604], ["N", 0.1691, 0.1674, 0.6027], ["N", 0.3359, 0.5026, 0.6047], ["N", 0.5029, 0.8365, 0.6015], ["N", 0.4981, 0.3381, 0.5991], ["N", 0.6694, 0.6672, 0.6017], ["N", 0.8352, 0.0034, 0.6058], ["N", 0.6724, 0.1695, 0.6015], ["N", 0.8286, 0.4988, 0.6036], ["N", 0.0022, 0.8339, 0.6011], ["N", 0.9983, 0.3326, 0.6013], ["Ga", 0.1681, 0.6682, 0.558], ["Ga", 0.335, 0.0014, 0.5601], ["Ga", 0.1676, 0.1664, 0.5597], ["Ga", 0.3345, 0.5006, 0.5598], ["Ga", 0.5005, 0.8344, 0.5591], ["Ga", 0.499, 0.3337, 0.5579], ["Ga", 0.6667, 0.6662, 0.5591], ["Ga", 0.8337, 0.0011, 0.5603], ["Ga", 0.6674, 0.1663, 0.5591], ["Ga", 0.8313, 0.4997, 0.5594], ["Ga", 0.0002, 0.8334, 0.5587], ["Ga", 0.999, 0.332, 0.5586], ["N", 0.0, 0.5, 0.5449], ["N", 0.1667, 0.8333, 0.5449], ["N", 0.0, 0.0, 0.5449], ["N", 0.1667, 0.3333, 0.5449], ["N", 0.3333, 0.6667, 0.5449], ["N", 0.3333, 0.1667, 0.5449], ["N", 0.5, 0.5, 0.5449], ["N", 0.6667, 0.8333, 0.5449], ["N", 0.5, 0.0, 0.5449], ["N", 0.6667, 0.3333, 0.5449], ["N", 0.8333, 0.6667, 0.5449], ["N", 0.8333, 0.1667, 0.5449], ["Ga", 0.0, 0.5, 0.5019], ["Ga", 0.1667, 0.8333, 0.5019], ["Ga", 0.0, 0.0, 0.5019], ["Ga", 0.1667, 0.3333, 0.5019], ["Ga", 0.3333, 0.6667, 0.5019], ["Ga", 0.3333, 0.1667, 0.5019], ["Ga", 0.5, 0.5, 0.5019], ["Ga", 0.6667, 0.8333, 0.5019], ["Ga", 0.5, 0.0, 0.5019], ["Ga", 0.6667, 0.3333, 0.5019], ["Ga", 0.8333, 0.6667, 0.5019], ["Ga", 0.8333, 0.1667, 0.5019], ["N", 0.1667, 0.6667, 0.4879], ["N", 0.3333, 1.0, 0.4879], ["N", 0.1667, 0.1667, 0.4879], ["N", 0.3333, 0.5, 0.4879], ["N", 0.5, 0.8333, 0.4879], ["N", 0.5, 0.3333, 0.4879], ["N", 0.6667, 0.6667, 0.4879], ["N", 0.8333, 1.0, 0.4879], ["N", 0.6667, 0.1667, 0.4879], ["N", 0.8333, 0.5, 0.4879], ["N", 0.0, 0.8333, 0.4879], ["N", 1.0, 0.3333, 0.4879], ["Ga", 0.1667, 0.6667, 0.4449], ["Ga", 0.3333, 1.0, 0.4449], ["Ga", 0.1667, 0.1667, 0.4449], ["Ga", 0.3333, 0.5, 0.4449], ["Ga", 0.5, 0.8333, 0.4449], ["Ga", 0.5, 0.3333, 0.4449], ["Ga", 0.6667, 0.6667, 0.4449], ["Ga", 0.8333, 1.0, 0.4449], ["Ga", 0.6667, 0.1667, 0.4449], ["Ga", 0.8333, 0.5, 0.4449], ["Ga", 0.0, 0.8333, 0.4449], ["Ga", 1.0, 0.3333, 0.4449], ["N", 0.0, 0.5, 0.4309], ["N", 0.1667, 0.8333, 0.4309], ["N", 0.0, 0.0, 0.4309], ["N", 0.1667, 0.3333, 0.4309], ["N", 0.3333, 0.6667, 0.4309], ["N", 0.3333, 0.1667, 0.4309], ["N", 0.5, 0.5, 0.4309], ["N", 0.6667, 0.8333, 0.4309], ["N", 0.5, 0.0, 0.4309], ["N", 0.6667, 0.3333, 0.4309], ["N", 0.8333, 0.6667, 0.4309], ["N", 0.8333, 0.1667, 0.4309], ["Ga", 0.0, 0.5, 0.3879], ["Ga", 0.1667, 0.8333, 0.3879], ["Ga", 0.0, 0.0, 0.3879], ["Ga", 0.1667, 0.3333, 0.3879], ["Ga", 0.3333, 0.6667, 0.3879], ["Ga", 0.3333, 0.1667, 0.3879], ["Ga", 0.5, 0.5, 0.3879], ["Ga", 0.6667, 0.8333, 0.3879], ["Ga", 0.5, 0.0, 0.3879], ["Ga", 0.6667, 0.3333, 0.3879], ["Ga", 0.8333, 0.6667, 0.3879], ["Ga", 0.8333, 0.1667, 0.3879], ["N", 0.1667, 0.6667, 0.3738], ["N", 0.3333, 1.0, 0.3738], ["N", 0.1667, 0.1667, 0.3738], ["N", 0.3333, 0.5, 0.3738], ["N", 0.5, 0.8333, 0.3738], ["N", 0.5, 0.3333, 0.3738], ["N", 0.6667, 0.6667, 0.3738], ["N", 0.8333, 1.0, 0.3738], ["N", 0.6667, 0.1667, 0.3738], ["N", 0.8333, 0.5, 0.3738], ["N", 0.0, 0.8333, 0.3738], ["N", 1.0, 0.3333, 0.3738], ["H", 0.3333, 1.0, 0.3515], ["H", 0.1667, 0.1667, 0.3515], ["H", 0.3333, 0.5, 0.3515], ["H", 0.5, 0.8333, 0.3515], ["H", 0.6667, 0.6667, 0.3515], ["H", 0.6667, 0.1667, 0.3515], ["H", 0.8333, 0.5, 0.3515], ["H", 0.0, 0.8333, 0.3515], ["H", 1.0, 0.3333, 0.3515], ["Ga", 0.996, 0.4948, 0.9995], ["Ga", 0.1636, 0.8277, 0.9982], ["Ga", 0.0026, 0.0019, 0.9989], ["Ga", 0.1636, 0.3301, 0.0009], ["Ga", 0.3326, 0.6721, 0.0029], ["Ga", 0.3323, 0.1617, 0.9981], ["Ga", 0.496, 0.4977, 0.9993], ["Ga", 0.6631, 0.8289, 0.0011], ["Ga", 0.5027, 0.0019, 0.9991], ["Ga", 0.6625, 0.332, 0.9997], ["Ga", 0.8313, 0.6682, 0.0009], ["Ga", 0.8332, 0.1646, 0.9981], ["N", 0.1599, 0.662, 0.0144], ["N", 0.3313, 0.9929, 0.0131], ["N", 0.1674, 0.164, 0.0142], ["N", 0.3319, 0.5016, 0.0133], ["N", 0.5021, 0.8353, 0.0155], ["N", 0.4964, 0.3324, 0.0135], ["N", 0.6625, 0.6622, 0.0144], ["N", 0.8325, 0.9966, 0.0127], ["N", 0.6688, 0.1684, 0.0136], ["N", 0.8324, 0.5012, 0.0132], ["N", 0.0001, 0.8344, 0.0135], ["N", 0.9982, 0.3316, 0.0145], ["Ga", 0.1648, 0.6662, 0.057], ["Ga", 0.333, 0.9987, 0.056], ["Ga", 0.1671, 0.1658, 0.0567], ["Ga", 0.3333, 0.5, 0.0568], ["Ga", 0.5008, 0.8346, 0.0576], ["Ga", 0.4992, 0.3329, 0.0564], ["Ga", 0.6658, 0.6657, 0.0571], ["Ga", 0.8338, 0.0002, 0.0562], ["Ga", 0.6673, 0.1668, 0.0564], ["Ga", 0.8334, 0.5001, 0.0565], ["Ga", 0.0008, 0.8342, 0.0565], ["Ga", 0.9996, 0.3332, 0.0568], ["N", 0.0, 0.5, 0.0711], ["N", 0.1667, 0.8333, 0.0711], ["N", 0.0, 0.0, 0.0711], ["N", 0.1667, 0.3333, 0.0711], ["N", 0.3333, 0.6667, 0.0711], ["N", 0.3333, 0.1667, 0.0711], ["N", 0.5, 0.5, 0.0711], ["N", 0.6667, 0.8333, 0.0711], ["N", 0.5, 0.0, 0.0711], ["N", 0.6667, 0.3333, 0.0711], ["N", 0.8333, 0.6667, 0.0711], ["N", 0.8333, 0.1667, 0.0711], ["Ga", 0.0, 0.5, 0.114], ["Ga", 0.1667, 0.8333, 0.114], ["Ga", 0.0, 0.0, 0.114], ["Ga", 0.1667, 0.3333, 0.114], ["Ga", 0.3333, 0.6667, 0.114], ["Ga", 0.3333, 0.1667, 0.114], ["Ga", 0.5, 0.5, 0.114], ["Ga", 0.6667, 0.8333, 0.114], ["Ga", 0.5, 0.0, 0.114], ["Ga", 0.6667, 0.3333, 0.114], ["Ga", 0.8333, 0.6667, 0.114], ["Ga", 0.8333, 0.1667, 0.114], ["N", 0.1667, 0.6667, 0.1281], ["N", 0.3333, 1.0, 0.1281], ["N", 0.1667, 0.1667, 0.1281], ["N", 0.3333, 0.5, 0.1281], ["N", 0.5, 0.8333, 0.1281], ["N", 0.5, 0.3333, 0.1281], ["N", 0.6667, 0.6667, 0.1281], ["N", 0.8333, 1.0, 0.1281], ["N", 0.6667, 0.1667, 0.1281], ["N", 0.8333, 0.5, 0.1281], ["N", 0.0, 0.8333, 0.1281], ["N", 1.0, 0.3333, 0.1281], ["Ga", 0.1667, 0.6667, 0.1711], ["Ga", 0.3333, 1.0, 0.1711], ["Ga", 0.1667, 0.1667, 0.1711], ["Ga", 0.3333, 0.5, 0.1711], ["Ga", 0.5, 0.8333, 0.1711], ["Ga", 0.5, 0.3333, 0.1711], ["Ga", 0.6667, 0.6667, 0.1711], ["Ga", 0.8333, 1.0, 0.1711], ["Ga", 0.6667, 0.1667, 0.1711], ["Ga", 0.8333, 0.5, 0.1711], ["Ga", 0.0, 0.8333, 0.1711], ["Ga", 1.0, 0.3333, 0.1711], ["N", 0.0, 0.5, 0.1851], ["N", 0.1667, 0.8333, 0.1851], ["N", 0.0, 0.0, 0.1851], ["N", 0.1667, 0.3333, 0.1851], ["N", 0.3333, 0.6667, 0.1851], ["N", 0.3333, 0.1667, 0.1851], ["N", 0.5, 0.5, 0.1851], ["N", 0.6667, 0.8333, 0.1851], ["N", 0.5, 0.0, 0.1851], ["N", 0.6667, 0.3333, 0.1851], ["N", 0.8333, 0.6667, 0.1851], ["N", 0.8333, 0.1667, 0.1851], ["Ga", 0.0, 0.5, 0.2281], ["Ga", 0.1667, 0.8333, 0.2281], ["Ga", 0.0, 0.0, 0.2281], ["Ga", 0.1667, 0.3333, 0.2281], ["Ga", 0.3333, 0.6667, 0.2281], ["Ga", 0.3333, 0.1667, 0.2281], ["Ga", 0.5, 0.5, 0.2281], ["Ga", 0.6667, 0.8333, 0.2281], ["Ga", 0.5, 0.0, 0.2281], ["Ga", 0.6667, 0.3333, 0.2281], ["Ga", 0.8333, 0.6667, 0.2281], ["Ga", 0.8333, 0.1667, 0.2281], ["N", 0.1667, 0.6667, 0.2421], ["N", 0.3333, 1.0, 0.2421], ["N", 0.1667, 0.1667, 0.2421], ["N", 0.3333, 0.5, 0.2421], ["N", 0.5, 0.8333, 0.2421], ["N", 0.5, 0.3333, 0.2421], ["N", 0.6667, 0.6667, 0.2421], ["N", 0.8333, 1.0, 0.2421], ["N", 0.6667, 0.1667, 0.2421], ["N", 0.8333, 0.5, 0.2421], ["N", 0.0, 0.8333, 0.2421], ["N", 1.0, 0.3333, 0.2421], ["H", 0.3333, 1.0, 0.2645], ["H", 0.1667, 0.1667, 0.2645], ["H", 0.3333, 0.5, 0.2645], ["H", 0.5, 0.8333, 0.2645], ["H", 0.6667, 0.6667, 0.2645], ["H", 0.6667, 0.1667, 0.2645], ["H", 0.8333, 0.5, 0.2645], ["H", 0.0, 0.8333, 0.2645], ["H", 1.0, 0.3333, 0.2645], ["O", 0.5672, 0.5355, 0.8579], ["O", 0.8821, 0.5819, 0.7482], ["O", 0.821, 0.7141, 0.9607], ["O", 0.1348, 0.1768, 0.7075], ["O", 0.6581, 0.3307, 0.6944], ["O", 0.6189, 0.7607, 0.6558], ["Al", 0.4379, 0.5699, 0.8383], ["O", 0.4403, 0.3648, 0.7119], ["O", 0.8888, 0.1694, 0.7938], ["O", 0.79, 0.3224, 0.911], ["Al", 0.0307, 0.9999, 0.8067], ["O", 0.2089, 0.7175, 0.8067], ["O", 0.1093, 0.2957, 0.656], ["O", 0.32, 0.2323, 0.6568], ["O", 0.0836, 0.3922, 0.7922], ["O", 0.0093, 0.4885, 0.9578], ["O", 0.148, 0.8104, 0.6551], ["Ge", 0.4976, 0.8401, 0.9455], ["O", 0.0218, 0.0014, 0.9569], ["Al", 0.285, 0.7601, 0.7427], ["O", 0.0658, 0.0166, 0.8466], ["O", 0.7553, 0.0512, 0.8768], ["O", 0.8502, 0.2454, 0.6618], ["O", 0.3436, 0.72, 0.6559], ["Al", 0.4232, 0.3816, 0.8766], ["O", 0.3097, 0.9255, 0.7544], ["O", 0.8448, 0.915, 0.8083], ["Al", 0.3116, 0.4185, 0.9345], ["O", 0.7884, 0.6503, 0.7976], ["Al", 0.8669, 0.4587, 0.8436], ["O", 0.6893, 0.6202, 0.7093], ["Al", 0.3428, 0.1584, 0.9234], ["O", 0.3438, 0.6444, 0.8584], ["O", 0.9745, 0.0494, 0.9003], ["Al", 0.2783, 0.2728, 0.7319], ["Ge", 0.585, 0.4996, 0.7351], ["O", 0.5776, 0.9908, 0.6551], ["O", 0.6298, 0.9965, 0.8199], ["O", 0.5257, 0.0982, 0.8652], ["O", 0.6834, 0.341, 0.9605], ["Al", 0.6908, 0.9394, 0.7262], ["O", 0.3289, 0.7361, 0.9647], ["Ge", 0.6557, 0.6528, 0.9391], ["O", 0.6268, 0.4002, 0.7593], ["O", 0.4942, 0.5094, 0.9571], ["O", 0.4088, 0.5005, 0.9018], ["Al", 0.6758, 0.6438, 0.6727], ["O", 0.1295, 0.5923, 0.7483], ["Al", 0.7496, 0.7386, 0.823], ["Al", 0.2836, 0.0397, 0.7801], ["Al", 0.0749, 0.2352, 0.7777], ["O", 0.1108, 0.9086, 0.7934], ["O", 0.6168, 0.7859, 0.9606], ["Al", 0.1666, 0.6368, 0.9423], ["O", 0.8833, 0.1831, 0.9595], ["O", 0.3034, 0.0143, 0.9013], ["Ge", 0.7805, 0.5101, 0.7802], ["O", 0.354, 0.142, 0.9602], ["Al", 0.9634, 0.9149, 0.877], ["O", 0.561, 0.4811, 0.6557], ["Al", 0.1792, 0.8396, 0.8948], ["Al", 0.2171, 0.5996, 0.8301], ["Al", 0.2277, 0.5178, 0.7707], ["Al", 0.0142, 0.8151, 0.6764], ["Ge", 0.6676, 0.1012, 0.8518], ["O", 0.8133, 0.539, 0.8663], ["O", 0.7095, 0.7455, 0.9066], ["Al", 0.1909, 0.2155, 0.8434], ["O", 0.1766, 0.3101, 0.9616], ["Ge", 0.6661, 0.3626, 0.9234], ["O", 0.6974, 0.1007, 0.7186], ["Al", 0.3553, 0.058, 0.8598], ["Ge", 0.5131, 0.8284, 0.6719], ["Ge", 0.485, 0.2752, 0.6783], ["Ge", 0.276, 0.9816, 0.719], ["Al", 0.3402, 0.6305, 0.8977], ["O", 0.707, 0.5363, 0.9179], ["O", 0.1067, 0.7784, 0.9584], ["O", 0.3936, 0.0996, 0.6944], ["O", 0.2888, 0.1318, 0.7478], ["Ge", 0.9843, 0.5481, 0.7256], ["O", 0.8096, 0.2709, 0.8446], ["O", 0.3359, 0.5677, 0.8045], ["O", 0.0178, 0.8337, 0.9048], ["O", 0.2382, 0.2378, 0.9176], ["Ge", 0.7515, 0.9969, 0.7958], ["O", 0.1596, 0.1833, 0.8046], ["Al", 0.1787, 0.6834, 0.6766], ["O", 0.0122, 0.656, 0.6953], ["O", 0.3507, 0.0358, 0.8147], ["Ge", 0.7436, 0.2345, 0.6948], ["O", 0.5817, 0.7104, 0.8162], ["O", 0.0276, 0.232, 0.8497], ["O", 0.1897, 0.6976, 0.9059], ["O", 0.4736, 0.7973, 0.9096], ["O", 0.5238, 0.5726, 0.7595], ["O", 0.1725, 0.5281, 0.6951], ["O", 0.334, 0.2046, 0.8603], ["O", 0.0409, 0.9936, 0.6572], ["Ge", 0.932, 0.167, 0.8828], ["O", 0.3075, 0.3968, 0.8483], ["Al", 0.1483, 0.1664, 0.6699], ["O", 0.5365, 0.218, 0.6454], ["Al", 0.7254, 0.6217, 0.8808], ["O", 0.2092, 0.8719, 0.8569], ["O", 0.5515, 0.0022, 0.9603], ["O", 0.2441, 0.534, 0.9297], ["O", 0.0087, 0.2826, 0.9123], ["O", 0.8377, 0.9427, 0.7122], ["Al", 0.5056, 0.6931, 0.7806], ["Al", 0.9899, 0.8325, 0.9437], ["Al", 0.9658, 0.3162, 0.8223], ["O", 0.0115, 0.0663, 0.7616], ["O", 0.0421, 0.4861, 0.8416], ["O", 0.535, 0.8172, 0.7085], ["O", 0.0488, 0.5242, 0.6509], ["O", 0.6535, 0.8926, 0.7655], ["O", 0.847, 0.7138, 0.6571], ["O", 0.8328, 0.4288, 0.8047], ["Al", 0.0634, 0.1649, 0.9359], ["O", 0.2772, 0.8177, 0.7063], ["O", 0.4992, 0.2947, 0.9063], ["Ge", 0.0359, 0.3926, 0.6752], ["O", 0.0898, 0.9196, 0.7109], ["Al", 0.003, 0.014, 0.7257], ["O", 0.825, 0.7784, 0.8577], ["Al", 0.9074, 0.3245, 0.9374], ["Al", 0.204, 0.8584, 0.819], ["O", 0.3746, 0.6896, 0.7581], ["O", 0.9164, 0.3725, 0.709], ["O", 0.2174, 0.361, 0.7533]]}, "definitions": "The barrier for holes is the channel's valence edge less the insulator's, and that for electrons is the insulator's conduction edge less the channel's. By our own rule, the glass's valence edge passes over one filled level for every 20 anions, which in oxides usually puts it 0.2 to 0.7 eV under the highest, and with nitrogen can put it further. Its conduction edge passes over up to as many empty levels that are spread over fewer than ten atoms.", "run_times": ["r²SCAN and HSE06 on the channel's crystal (4 atoms): 11 s on 16 vCPUs (Intel Xeon).", "melt, quench and vibrations of the glass with PET-MAD, 6 runs (122 atoms): 4,022 to 5,899 s each on 4 vCPUs (AMD EPYC).", "r²SCAN relaxation of the glass in the DFT code, 5 runs (122 atoms): 102 to 635 s each on 16 vCPUs (AMD EPYC, Intel Xeon).", "levels of the glass in the DFT code, once with HSE06 and twice with dielectric-dependent PBE0, 5 runs (122 atoms): 272 to 422 s each on 16 vCPUs (AMD EPYC).", "r²SCAN relaxation of the glass in the DFT code, with no result: 557 s on 16 vCPUs (Intel Xeon).", "melt and quench of the insulator on the channel with PET-MAD, 10 runs (299 atoms): 1,350 to 2,890 s each on 16 vCPUs (AMD EPYC).", "r²SCAN relaxation of the stack in the DFT code, 10 runs (389 atoms): 254 to 959 s each on 16 vCPUs (AMD EPYC, Intel Xeon)."]}